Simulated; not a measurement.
{"formula": "Cu2NiSe4", "space_group": "P-1", "property": "Bader charges", "method": {"name": "r²SCAN, with Bader's analysis of the density", "program": "our DFT code", "known_error": "In our tests on over 100 crystals, our DFT code's and VASP's mean charges of an element differed by 0.01 e in the median, and by about 0.3 e at most, in perchlorates, where our DFT code's match a calculation with all the electrons."}, "notes": ["A Bader charge is not an oxidation state: in a salt it's usually smaller, and in an alloy it also counts how the atoms share the space.", "Our own script averages the atoms' charges, and gives any maximum of the density on a bond between two like atoms of a non-metal or metalloid to those atoms.", "Electrons between the atoms, as in an electride, count as an atom's unless the density has a maximum there.", "The remaining notes are on the crystal's structure and ground state.", "Without a U, r²SCAN can turn an insulating sulfide or selenide with moments into a metal, as r²SCAN did GaV₄S₈ in our tests, though most such metals had no gap in HSE06 either.", "r²SCAN can give a metal moments that are too large, or that the real one lacks, and can choose the wrong order."], "caution": "The crystal's structure or ground state is in some doubt; see the notes after the results.", "structure": {"cell": {"a": 3.841, "b": 5.999, "c": 6.084, "alpha": 66.37, "beta": 84.37, "gamma": 78.08}, "sites": [["Cu", "2i", 0.3986, 0.4231, 0.332], ["Ni", "1a", 0, 0, 0], ["Se", "2i", 0.0543, 0.7887, 0.4339], ["Se", "2i", 0.4246, 0.254, 0.023]], "relaxed_in": "r²SCAN", "starting_structure": "a calculated one from the Alexandria database"}, "values": {"mean_charges_e": {"Cu": 0.48, "Ni": 0.55, "Se": -0.38}, "mean_basin_volumes_Å3": {"Cu": 12.3, "Ni": 11.1, "Se": 22.5}}, "ground_state": {"method": "r²SCAN", "program": "our DFT code", "energy_above_hull_meV_per_atom": 64, "magnetic_order": "ferromagnetic", "kind_of_order_is_decided_in_this_method": false}, "notes_on_the_results": {"notes": ["The remaining notes are on the crystal's structure and ground state.", "Started from a learned potential's guess instead, DFT relaxes the crystal into another form, with space group P2/m and 18.74 Å³ per atom, which is 22 meV per atom lower, and which the energy above the hull doesn't count.", "The magnetic order is undecided, since the lowest states are too close to rank with confidence."]}, "run_times": {"this_property": ["Our DFT code, r²SCAN single point with Bader charges (7 atoms, 768 k-points, spin-polarised): 2.8 min on 16 vCPUs (AMD EPYC)."]}}